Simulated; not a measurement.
{"formula": "UO2(OH)2", "space_group": "Cmce", "property": "Seebeck coefficient against doping and temperature", "of": {"carriers": "holes"}, "method": {"name": "Boltzmann equation at a constant relaxation time, on r²SCAN's bands with spin–orbit coupling and without rVV10", "program": "The DFT code and BoltzTraP2 26.3.1", "known_error": "In our only tests with gaps over 1 eV in r²SCAN, on three oxides and TiCoSb, whose gaps reach 2.2 eV, it fell short of all 14 measured coefficients, typically by a third."}, "notes": ["BoltzTraP2 interpolated the bands from 94 k-points that symmetry leaves distinct, and misses further points near the edges by about 1 meV.", "Each mass is that of one parabolic band with as many holes and the same conductivity or Seebeck coefficient.", "The values without an axis are for grains of all orientations side by side.", "While one sign of carrier conducts, the coefficient depends on how the relaxation time changes with energy, and not on its length. The second set of values has scattering in proportion to the density of states, which in doped crystals missed measurements by more, nearly always falling short, and sometimes had the wrong sign.", "Doping only moves the Fermi level in the static crystal's bands, which is crude at 10²¹ per cm³. Phonon drag and polarons are left out, and whether the crystal can be so doped or so heated isn't calculated.", "The remaining notes are on the crystal's structure and ground state.", "Where empty 5f levels set the gap, that in r²SCAN+rVV10 can be far narrower than a hybrid functional's, and we haven't tested it against measurement.", "With spin–orbit coupling a gap in r²SCAN+rVV10 is usually too narrow, so it needn't be nearer the real one than the gap without."], "values": {"net_doping_per_cm3": [1e+18, 1e+19, 1e+20, 1e+21], "seebeck_coefficient_microvolt_per_K": {"300 K": [596, 399, 213, 91], "600 K": [721, 523, 330, 166], "900 K": [790, 591, 395, 211]}, "seebeck_coefficient_with_scattering_by_density_of_states_microvolt_per_K": {"300 K": [524, 328, 144, 25], "600 K": [630, 432, 239, 86], "900 K": [705, 507, 312, 144]}, "seebeck_coefficient_by_axis_microvolt_per_K": {"a": {"300 K": [606, 409, 226, 123], "600 K": [770, 572, 380, 215], "900 K": [839, 641, 444, 253]}, "b": {"300 K": [588, 391, 201, 52], "600 K": [675, 477, 281, 101], "900 K": [722, 524, 326, 136]}, "c": {"300 K": [593, 396, 209, 76], "600 K": [696, 498, 303, 129], "900 K": [749, 551, 354, 165]}}, "conductivity_over_relaxation_time_1e18_per_ohm_m_s": {"300 K": [0.013, 0.13, 1.2, 9.4], "600 K": [0.01, 0.1, 0.99, 8.8], "900 K": [0.0088, 0.087, 0.87, 8.1]}, "conductivity_over_relaxation_time_by_axis_1e18_per_ohm_m_s": {"a": {"300 K": [0.011, 0.11, 1.1, 11], "600 K": [0.012, 0.12, 1.2, 12], "900 K": [0.013, 0.13, 1.3, 13]}, "b": {"300 K": [0.0064, 0.064, 0.6, 3.8], "600 K": [0.0042, 0.042, 0.4, 2.8], "900 K": [0.0028, 0.027, 0.27, 2.1]}, "c": {"300 K": [0.02, 0.2, 1.9, 14], "600 K": [0.015, 0.15, 1.4, 11], "900 K": [0.011, 0.11, 1.1, 8.9]}}, "fermi_level_below_the_valence_band_top_eV": {"300 K": [-0.11, -0.05, 0.01, 0.13], "600 K": [-0.3, -0.18, -0.05, 0.1], "900 K": [-0.51, -0.33, -0.15, 0.05]}, "conductivity_mass_in_electron_masses": {"300 K": [2.2, 2.2, 2.3, 3.0], "600 K": [2.8, 2.8, 2.8, 3.2], "900 K": [3.2, 3.2, 3.3, 3.5]}, "seebeck_mass_in_electron_masses": {"300 K": [2.2, 2.2, 2.3, 3.2], "600 K": [2.9, 2.9, 3.0, 3.6], "900 K": [3.3, 3.3, 3.3, 3.5]}, "highest_power_factor_over_relaxation_time_1e10_W_per_m_K2_s": {"300 K": 7.7, "600 K": 24, "900 K": 36}, "doping_at_that_power_factor_per_cm3": {"300 K": 1e+21, "600 K": 1e+21, "900 K": 1e+21}, "seebeck_coefficient_at_that_power_factor_microvolt_per_K": {"300 K": 91, "600 K": 166, "900 K": 211}, "with_a_coefficient_of_at_least_100_microvolt_per_K": {"highest_power_factor_over_relaxation_time_1e10_W_per_m_K2_s": {"300 K": 7.3}, "doping_at_that_power_factor_per_cm3": {"300 K": 7e+20}, "seebeck_coefficient_at_that_power_factor_microvolt_per_K": {"300 K": 100}}, "gap_of_these_bands_eV": 1.93}, "structure": {"cell": {"a": 4.211, "b": 10.221, "c": 6.83}, "sites": [["U", "4a", 0, 0, 0], ["O", "8f", 0, 0.0707, 0.3501], ["O", "8f", 0, 0.1618, 0.9004], ["H", "8f", 0, 0.1665, 0.3548]], "relaxed_in": "r²SCAN+rVV10", "starting_structure": "a calculated one from the Materials Project"}, "ground_state": {"method": "r²SCAN+rVV10", "program": "dft", "energy_above_hull_meV_per_atom": 0, "magnetic_order": "none"}, "notes_on_the_results": {"notes": ["The bands have a gap of 1.93 eV, against a gap of 2.17 eV without spin–orbit coupling. r²SCAN puts empty f bands too low and filled ones too high, so these results would be unreliable if the narrow f bands of U lay near a band edge, which this calculation doesn't tell.", "Within 0.3 eV of their top, the valence bands have maxima at Γ (one valley) and at Γ (one valley, 0.20 eV lower).", "The highest power factor is sought among the dopings of 10¹⁷ to 10²¹ per cm³ that give the coefficient the carriers' own sign, and leave the Fermi level within 0.5 eV of the gap. At 300, 600 and 900 K it is still rising at one of those limits. At 300 K its coefficient is under 100 μV/K in size, so the carriers' own conduction of heat would leave a poor thermoelectric."]}, "run_times": {"this_property": ["r²SCAN single point, 2 runs (14 atoms): 9 s (72 k-points) and 20 s (300 k-points) on 4 vCPUs (AMD EPYC).", "r²SCAN single point with band energies, 2 runs (14 atoms, 72 k-points): 8 s (bands at 17 k-points) and 14 s (bands at 81 k-points) on 4 vCPUs (AMD EPYC).", "r²SCAN+SOC single point with band energies, 2 runs (14 atoms, 72 k-points): 12 s (bands at 62 k-points) and 21 s (bands at 60 k-points) on 16 vCPUs (Intel Xeon).", "BoltzTraP2, band interpolation and Boltzmann transport (14 atoms, 10 bands, 94 irreducible k-points): 4 s on 4 vCPUs (AMD EPYC).", "BoltzTraP2, band interpolation and search for valleys (14 atoms, 10 bands, 94 irreducible k-points): 2 s on 4 vCPUs (AMD EPYC).", "Together these used 13 vCPU-minutes."]}}